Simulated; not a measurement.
{"formula": "Pd6AgAu5", "space_group": "Cmmm", "property": "Mössbauer parameters", "of": {"nucleus": "197Au"}, "method": {"name": "r²SCAN", "program": "dft", "known_error": "Those of linear gold(I) were 11 to 38% too small, and those of square-planar gold(III) up to 1.9 mm/s off, most of all where the measured one is near zero."}, "notes": ["Spin–orbit coupling is left out, which can move the gradients at and beside Au. In our tests it moved some heavy elements' by next to nothing, and Bi's in Bi₂Se₃ by over half."], "caution": "Some of these results are doubtful; see the notes after them.", "structure": {"cell": {"a": 4.485, "b": 13.455, "c": 6.471}, "sites": [["Pd", "4k", 0, 0, 0.2502], ["Pd", "8n", 0, 0.3324, 0.2502], ["Ag", "2b", 0.5, 0, 0], ["Au", "2c", 0.5, 0, 0.5], ["Au", "4i", 0, 0.1657, 0], ["Au", "4j", 0, 0.1655, 0.5]], "relaxed_in": "r²SCAN", "starting_structure": "a calculated one from the Alexandria database"}, "values": {"sites": {"Au1": {"isomer_shift_mm_per_s": null, "quadrupole_splitting_mm_per_s": -0.14, "Vzz_1e21_V_per_m2": -1.32, "asymmetry": 0.19, "Vzz_axis": "along a"}, "Au2": {"isomer_shift_mm_per_s": null, "quadrupole_splitting_mm_per_s": 0.03}, "Au3": {"isomer_shift_mm_per_s": null, "quadrupole_splitting_mm_per_s": -0.06, "Vzz_1e21_V_per_m2": -0.57, "asymmetry": 0.02, "Vzz_axis": "along b"}}}, "ground_state": {"method": "r²SCAN", "program": "dft", "energy_above_hull_meV_per_atom": 28, "magnetic_order": "none"}, "notes_on_the_results": {"notes": ["The parameters are for atoms at rest. Velocities are for the γ ray of 77.3 keV. The splitting has the sign of eQVzz, for the ground level's tabulated quadrupole moment Q of +547 mb (Stone, IAEA, INDC(NDS)-0833, 2021). A site's number counts its element's sites in the structure's order.", "At Au1 the isomer shift comes out as +0.92 mm/s.", "At Au2 the isomer shift comes out as +1.22 mm/s.", "At Au2, a coarser mesh of k-points changes the quadrupole splitting by 0.01 mm/s.", "So its gradient, in 10²¹ V/m², isn't given as a value: Vzz = +0.26 along c and η = 0.93.", "At Au3 the isomer shift comes out as +0.93 mm/s.", "At Au3, a coarser mesh of k-points changes the quadrupole splitting by 0.01 mm/s.", "By Löwdin's projections in the DFT code, Au1's d orbitals hold 9.74 electrons, and dxy + dx²−y² − (dxz + dyz)/2 − dz² is −0.01, with z along the axis of Vzz; Au2's d orbitals hold 9.73 electrons, and dxy + dx²−y² − (dxz + dyz)/2 − dz² is 0.00, with z along the axis of Vzz; Au3's d orbitals hold 9.73 electrons, and dxy + dx²−y² − (dxz + dyz)/2 − dz² is 0.00, with z along the axis of Vzz. These counts move charge from anions to cations, so they compare only between sites with like neighbours, and to about 0.03 electron. A positive imbalance makes Vzz more positive, but uneven p orbitals, which aren't counted, often outweigh it.", "The isomer shift is against a source in Pt, from the density at the nucleus by a straight line that is fitted to the measured shifts of 12 sites. It misses those by nearly a fifth of their range, so the shift isn't given as a value.", "The remaining notes are on the crystal's structure and ground state.", "Started from a learned potential's guess instead, DFT relaxes the crystal into another form, with space group Cmmm and 16.13 Å³ per atom, which is 13 meV per atom lower.", "Another structure of this formula, one from Alexandria in space group P2/m, lies 15 meV per atom below the crystal."]}, "run_times": {"this_property": ["r²SCAN single point with electric field gradients (12 atoms, 960 k-points): 2.1 min on 4 vCPUs (Intel Xeon).", "r²SCAN single point with electric field gradients on a coarser k-mesh as a check (12 atoms, 480 k-points): 74 s on 4 vCPUs (Intel Xeon).", "r²SCAN single point (12 atoms, 480 k-points): 34 s on 16 vCPUs (Intel Xeon).", "Together these used 23 vCPU-minutes."]}}